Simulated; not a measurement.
{"formula": "Ni5Cu7", "space_group": "Cmmm", "property": "orbital make-up of the electronic states", "method": {"name": "r²SCAN, with Löwdin's projections of the states", "program": "our DFT code", "known_error": "In our tests on 61 crystals, our DFT code and VASP agreed within 0.05 eV on a centre and 1 point on a share nine times in ten, but another choice of orbitals often changes a share by 10 to 60% of itself, and typically moves a centre by 0.1 eV, or by 0.3 for an early metal's d and 0.7 for a metal's p."}, "notes": ["Our DFT code projects the states on free atoms' orbitals, made orthogonal by Löwdin's method, and our own script averages over energy, so counts and shares are approximate.", "A shell's centre is the mean energy of the middle 80% of its filled states, over all its element's atoms, and its marks are the means around their 10% and 90% points. Its count includes its share of the bonds, so a formally empty shell has one too.", "Energies are from the Fermi level, and states are counted down to −12 eV. A shell may have gaps between its marks, so its centre is a mean and needn't be a level. Weight in a distant band can pull a mark far out, and the centre too.", "Densities of states are of both spins, and are converged to about 5%, except beside narrow peaks and in dips. Those at the Fermi level are averaged over about 0.1 eV, so beside a steep edge they take in its tail.", "The rest of the states lies in shells that aren't named, such as most elements' outer s, or in no orbital, as between the atoms. Most metals' empty p shells aren't projected on, so their neighbours' counts and shares take in part of that weight.", "The remaining notes are on the crystal's structure and ground state.", "r²SCAN can give a metal moments that are too large, or that the real one lacks, and can choose the wrong order."], "caution": "The crystal's structure or ground state is in some doubt; see the notes after the results.", "values": {"filled_shells": {"Ni 3d": {"electrons_per_atom": 8.9, "centre_eV": -1.79, "lower_mark_eV": -3.9, "upper_mark_eV": -0.5}, "Cu 3d": {"electrons_per_atom": 9.8, "centre_eV": -3.04, "lower_mark_eV": -4.6, "upper_mark_eV": -1.4}}, "states_at_the_fermi_level_per_eV_per_atom": 0.67, "mean_states_per_eV_per_atom_in_ranges_from_the_fermi_level": {"−1.5 to 0 eV": 1.68, "−0.3 to 0 eV": 0.68, "0 to 0.3 eV": 0.65, "0 to 1.5 eV": 0.39}, "shares_at_the_fermi_level_percent": {"Ni 3d": 70, "Cu 3d": 12, "the rest": 18}, "states_at_the_fermi_level_per_eV_per_atom_of_its_element": {"Ni 3d": 1.12, "Cu 3d": 0.13}}, "structure": {"cell": {"a": 5.001, "b": 14.974, "c": 3.521}, "sites": [["Ni", "2a", 0, 0, 0], ["Ni", "4f", 0.25, 0.25, 0.5], ["Ni", "4i", 0, 0.1681, 0], ["Cu", "2b", 0.5, 0, 0], ["Cu", "4i", 0, 0.3326, 0], ["Cu", "8q", 0.2473, 0.0838, 0.5]], "relaxed_in": "r²SCAN", "starting_structure": "a calculated one from the Alexandria database"}, "ground_state": {"method": "r²SCAN", "program": "our DFT code", "energy_above_hull_meV_per_atom": 40, "magnetic_order": "ferromagnetic", "kind_of_order_is_decided_in_this_method": false}, "notes_on_the_results": {"notes": ["Within 1.5 eV of the Fermi level the density of states, per eV and atom and averaged over about 0.1 eV, is highest (2.47) at −0.85 eV. Within 1.5 eV of the Fermi level it is lowest (0.27) at +1.45 eV.", "The remaining notes are on the crystal's structure and ground state.", "The magnetic order is undecided, since the lowest states are too close to rank with confidence."]}, "run_times": {"this_property": ["Our DFT code, r²SCAN single point with density of states (12 atoms, 640 k-points, 3,724-point k-mesh for the density of states, spin-polarised): 2.3 min on 16 vCPUs (AMD EPYC)."]}}